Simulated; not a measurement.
{"formula": "Sr3CaRu2O9", "space_group": "P2_1/c", "property": "electric field gradients and quadrupole couplings", "method": {"name": "r²SCAN", "program": "dft", "known_error": "In our tests on 74 crystals, none a known magnet or with a U, 83 quadrupole couplings lay typically 10% from the measured ones, but small ones can be far off, and in four salts with nearly degenerate d orbitals Fe's Mössbauer splittings were mostly 1.6 to 3 times too large."}, "notes": ["The gradients are for atoms at rest. Vzz is the tensor's principal value of largest size. A coupling is the size of eQVzz/h, for the isotope's tabulated quadrupole moment Q (Stone, IAEA, INDC(NDS)-0833, 2021). A site's number counts its element's sites in the structure's order.", "The gradients are those of the magnetic state, whose order, uneven filling of the orbitals or slight distortion can give a site a gradient or an asymmetry that the structure's symmetry forbids. Where it makes a site's atoms differ, the largest is given. An NQR line leaves out the hyperfine field of that order, which would split it.", "The remaining notes are on the crystal's structure and ground state.", "r²SCAN can choose the wrong magnetic order, or give one to a crystal that really has none."], "caution": "Some of these results are doubtful; see the notes after them.", "structure": {"cell": {"a": 14.018, "b": 5.702, "c": 9.85, "beta": 89.99}, "sites": [["Sr", "4e", 0.0834, 0.0298, 0.6669], ["Sr", "4e", 0.2517, 0.5323, 0.4943], ["Sr", "4e", 0.4124, 0.0297, 0.3326], ["Ca", "2a", 0, 0, 0], ["Ca", "2b", 0.5, 0, 0], ["Ru", "4e", 0.169, 0.5017, 0.8299], ["Ru", "4e", 0.3303, 0.0029, 0.6632], ["O", "4e", 0.0714, 0.1969, 0.3972], ["O", "4e", 0.094, 0.7332, 0.3744], ["O", "4e", 0.115, 0.0132, 0.1554], ["O", "4e", 0.2281, 0.5112, 0.0188], ["O", "4e", 0.25, 0.218, 0.7816], ["O", "4e", 0.2719, 0.719, 0.7591], ["O", "4e", 0.3833, 0.2331, 0.0765], ["O", "4e", 0.4053, 0.6992, 0.0547], ["O", "4e", 0.4276, 0.011, 0.797]], "relaxed_in": "r²SCAN", "starting_structure": "a measured one from the Crystallography Open Database"}, "values": {"sites": {"Sr1": {"Vzz_1e21_V_per_m2": -4.15, "asymmetry": 0.74, "isotope": "87Sr", "quadrupole_coupling_size_MHz": 30.6, "highest_NQR_line_MHz": 4.87}, "Sr2": {"Vzz_1e21_V_per_m2": 3.44, "asymmetry": 0.92, "isotope": "87Sr", "quadrupole_coupling_size_MHz": 25.4, "highest_NQR_line_MHz": 3.93}, "Sr3": {"Vzz_1e21_V_per_m2": -4.22, "asymmetry": 0.7, "isotope": "87Sr", "quadrupole_coupling_size_MHz": 31.1, "highest_NQR_line_MHz": 4.97}, "Ca1": {"Vzz_1e21_V_per_m2": -1.03, "asymmetry": 0.75, "isotope": "43Ca", "quadrupole_coupling_size_MHz": 1.02, "highest_NQR_line_MHz": 0.205}, "Ca2": {"Vzz_1e21_V_per_m2": -1.08, "asymmetry": 0.12, "isotope": "43Ca", "quadrupole_coupling_size_MHz": 1.06, "highest_NQR_line_MHz": 0.227}, "Ru1": {"Vzz_1e21_V_per_m2": -0.89, "asymmetry": 0.13, "isotope": "101Ru", "quadrupole_coupling_size_MHz": 9.93, "highest_NQR_line_MHz": 2.97}, "Ru2": {"Vzz_1e21_V_per_m2": 0.84, "asymmetry": 0.63, "isotope": "101Ru", "quadrupole_coupling_size_MHz": 9.4, "highest_NQR_line_MHz": 2.64}, "O1": {"Vzz_1e21_V_per_m2": 6.91, "asymmetry": 0.15, "Vzz_axis": "towards a neighbouring Ru", "isotope": "17O", "quadrupole_coupling_size_MHz": 4.28, "highest_NQR_line_MHz": 1.28}, "O2": {"Vzz_1e21_V_per_m2": 7.24, "asymmetry": 0.18, "Vzz_axis": "towards a neighbouring Ru", "isotope": "17O", "quadrupole_coupling_size_MHz": 4.48, "highest_NQR_line_MHz": 1.34}, "O3": {"Vzz_1e21_V_per_m2": 7.42, "asymmetry": 0.15, "Vzz_axis": "towards a neighbouring Ru", "isotope": "17O", "quadrupole_coupling_size_MHz": 4.59, "highest_NQR_line_MHz": 1.37}, "O4": {"Vzz_1e21_V_per_m2": 8.31, "asymmetry": 0.03, "Vzz_axis": "towards a neighbouring Ru", "isotope": "17O", "quadrupole_coupling_size_MHz": 5.15, "highest_NQR_line_MHz": 1.54}, "O5": {"Vzz_1e21_V_per_m2": 8.32, "asymmetry": 0.17, "Vzz_axis": "towards a neighbouring Ru", "isotope": "17O", "quadrupole_coupling_size_MHz": 5.15, "highest_NQR_line_MHz": 1.54}, "O6": {"Vzz_1e21_V_per_m2": 8.31, "asymmetry": 0.01, "Vzz_axis": "towards a neighbouring Ru", "isotope": "17O", "quadrupole_coupling_size_MHz": 5.14, "highest_NQR_line_MHz": 1.54}, "O7": {"Vzz_1e21_V_per_m2": 7.52, "asymmetry": 0.2, "Vzz_axis": "towards a neighbouring Ru", "isotope": "17O", "quadrupole_coupling_size_MHz": 4.65, "highest_NQR_line_MHz": 1.39}, "O8": {"Vzz_1e21_V_per_m2": 7.15, "asymmetry": 0.16, "Vzz_axis": "towards a neighbouring Ru", "isotope": "17O", "quadrupole_coupling_size_MHz": 4.42, "highest_NQR_line_MHz": 1.32}, "O9": {"Vzz_1e21_V_per_m2": 6.91, "asymmetry": 0.12, "Vzz_axis": "towards a neighbouring Ru", "isotope": "17O", "quadrupole_coupling_size_MHz": 4.28, "highest_NQR_line_MHz": 1.28}}}, "ground_state": {"method": "r²SCAN", "program": "dft", "energy_above_hull_meV_per_atom": 0, "magnetic_order": "antiferromagnetic"}, "notes_on_the_results": {"notes": ["By Löwdin's projections, O4's p orbital along the axis of Vzz holds 1.53 electrons, and the two across it 1.71 each on average; O5's p orbital along the axis of Vzz holds 1.53 electrons, and the two across it 1.71 each on average; O6's p orbital along the axis of Vzz holds 1.54 electrons, and the two across it 1.71 each on average. These counts move charge from anions to cations, so they compare only between sites with like neighbours, and to about 0.03 electron. In our tests an imbalance of under 0.2 electron followed the gradient poorly.", "Where the asymmetry is near 1, Vzz's sign and axis say little.", "The remaining notes are on the crystal's structure and ground state.", "Without a U, the gap in r²SCAN of a compound with moments on an open d shell can be several times too narrow.", "The ground state leaves out spin–orbit coupling, which is strong on Ru, and can change or remove the moments, and with them the order and any gap."]}, "run_times": {"this_property": ["r²SCAN single point with electric field gradients (60 atoms, 48 k-points, spin-polarised): 1.9 min on 16 vCPUs (AMD EPYC).", "r²SCAN single point (60 atoms, 48 k-points, spin-polarised): 3.4 min on 16 vCPUs (AMD EPYC).", "Together these used 86 vCPU-minutes."]}}